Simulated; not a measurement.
{"material": "amorphous Al₀.₇Si₀.₃O₁.₆₅ on Si", "family": "amorphous insulators on silicon, germanium and other cubic channels", "design": {"channel": "Si", "host": "Al", "guest": "Si", "share": 0.3, "nitrogen": 0}, "what": "one periodic stack of amorphous Al₀.₇Si₀.₃O₁.₆₅ and Si(001), with two interfaces", "formula": "Al36O100Si103", "method": "A stack is periodic, with two abrupt interfaces on Si(001), and has no native oxide, interlayer, hydrogen or fixed charge. The insulator has just enough extra anions to take the electrons of the faces' cut bonds. The insulator was melted and quenched between the faces by the learned potential PET-MAD, with every mass set to 25 u, under restraints that keep the channel whole, its back bonds free of anions, the anions apart and the film unpolarised. Then r²SCAN relaxed it for up to about eight steps at one k-point, with the channel's inner planes held, and lined up the two sides by the potentials at their atoms. The insulator's edges are medians over 6 cells of the glass alone, which PET-MAD quenched and r²SCAN relaxed. They are from PBE0 with 1/ε∞ of exact exchange, in one snapshot of PET-MAD's zero-point and 300 K vibrations. The channel's edges are HSE06's at r²SCAN's lattice, with the valence edge raised as spin–orbit coupling raises r²SCAN's. The code is our DFT code, but for the channel's lattice and spin–orbit shift and the glass's ε∞, which are VASP's.", "check_against_measurements": {"summary": "This method failed its check, against internal photoemission from one group on 12 channels and photoemission from seven groups on silicon. Between channels, a change in the insulator's conduction edge over the channel's valence edge was 0.68 eV off (root mean square), where 0.5 was allowed and predicting no change gives 0.70. A change of insulator was 0.69 eV off for electrons, against 0.64, and 0.87 for holes, against 0.92. Without silica, both were about twice as far off as predicting no change. Against internal photoemission, the conduction edges of insulators other than silica lay 0.5 eV too low on silicon, on average, and 0.5 eV too high on germanium. Barriers for holes were 0.7 eV too high on average, and Al₂O₃'s and HfO₂'s on silicon 0.9 to 2.3 eV too high. Nine of the alloy channels weren't compared, SiGe among them. The channel's gap, which the barrier for electrons subtracts, is unchecked, as are the density, the permittivity and the bonds.", "properties": {}}, "caveats": ["The potential feels no long-range field, and it sets where the ions near the interface end up, and so the interface's dipole. Melting eight pairs again in r²SCAN moved their mean barriers by up to 0.7 eV, and the standard errors leave that out.", "A stack has a gap if r²SCAN gives it over 0.3 eV at its one k-point. The others are averaged in, and the mean is unsound if they are the majority.", "By our own rule, a cell is partly crystallised if its cations' strongest Bragg peak is over half a perfect crystal's. Glassy ones have 0.15 to 0.4 of it, and some lie between.", "The hybrid's gaps of these glasses can miss those of real films by about 2 eV either way. Silica's is 9.9 eV against a measured 8.9 (Afanas'ev and Stesmans, 2000)."], "why_null": "On silicon, melts by this potential put the conduction edges of Al₂O₃, AlN and ZrO₂ 0.9 to 1.7 eV below those from internal photoemission, so such melts' barriers are left null where the cations are mostly Al or mostly Zr.", "against_photoemission": "This very pair wasn't compared. In the check's Al₂O₃ on Si, the insulator's conduction edge over the channel's valence edge is 1.37 eV below the median of 4 series of measurements (whose values span 0.6 eV), and the barrier for holes is 1.87 eV above the median of 6 series of measurements (whose values span 1.0 eV). This design may miss by another amount.", "this_stack": {"electron_barrier_ev": null, "hole_barrier_ev": null, "r2scan_gap_at_one_k_point_ev": 0.984}, "mean_of_all_stacks": {"electron_barrier_ev": null, "hole_barrier_ev": null, "percent_with_a_gap": 100.0}, "partly_crystallised": false, "strongest_bragg_peak_of_the_cations": 0.24, "mean_atom_of_the_channel_faces": {"bonds_to_insulator_anions": 2.0, "bonds_to_insulator_cations": 0.0, "bonds_along_the_face": 0.0, "share_with_under_four_bonds": 0.0}, "largest_force_left_ev_angstrom": 0.037, "quench_ps": 13.8, "structure_from_learned_potential": {"lattice_angstrom": [[10.88, 0.0, 0.0], [0.0, 10.88, 0.0], [0.0, 0.0, 30.838]], "sites_fractional": [["Si", 0.0226, 0.0242, 0.4332], ["Si", 0.2272, 0.2299, 0.4327], ["Si", 0.9857, 0.4782, 0.4383], ["Si", 0.283, 0.774, 0.4424], ["Si", 0.4754, 0.9943, 0.441], ["Si", 0.7802, 0.2687, 0.4459], ["Si", 0.522, 0.5217, 0.4412], ["Si", 0.7282, 0.7312, 0.4529], ["Si", 0.1234, 0.3776, 0.3923], ["Si", 0.3746, 0.1247, 0.3926], ["Si", 0.1311, 0.8699, 0.3974], ["Si", 0.3826, 0.6302, 0.3968], ["Si", 0.6301, 0.3727, 0.4007], ["Si", 0.8725, 0.1301, 0.3954], ["Si", 0.6291, 0.879, 0.4039], ["Si", 0.8727, 0.6311, 0.4022], ["Si", 0.9984, 0.2504, 0.3506], ["Si", 0.2489, 0.9969, 0.3513], ["Si", 0.9988, 0.7487, 0.3548], ["Si", 0.2543, 0.5052, 0.3528], ["Si", 0.5048, 0.2537, 0.3535], ["Si", 0.748, 0.9988, 0.3547], ["Si", 0.5073, 0.7562, 0.3541], ["Si", 0.751, 0.5022, 0.3552], ["Si", 0.125, 0.125, 0.3087], ["Si", 0.375, 0.375, 0.3087], ["Si", 0.125, 0.625, 0.3087], ["Si", 0.375, 0.875, 0.3087], ["Si", 0.625, 0.125, 0.3087], ["Si", 0.875, 0.375, 0.3087], ["Si", 0.625, 0.625, 0.3087], ["Si", 0.875, 0.875, 0.3087], ["Si", 0.0, 0.0, 0.2646], ["Si", 0.25, 0.25, 0.2646], ["Si", 0.0, 0.5, 0.2646], ["Si", 0.25, 0.75, 0.2646], ["Si", 0.5, 0.0, 0.2646], ["Si", 0.75, 0.25, 0.2646], ["Si", 0.5, 0.5, 0.2646], ["Si", 0.75, 0.75, 0.2646], ["Si", 0.125, 0.375, 0.2205], ["Si", 0.375, 0.125, 0.2205], ["Si", 0.125, 0.875, 0.2205], ["Si", 0.375, 0.625, 0.2205], ["Si", 0.625, 0.375, 0.2205], ["Si", 0.875, 0.125, 0.2205], ["Si", 0.625, 0.875, 0.2205], ["Si", 0.875, 0.625, 0.2205], ["Si", 0.0, 0.25, 0.1764], ["Si", 0.25, 0.0, 0.1764], ["Si", 0.0, 0.75, 0.1764], ["Si", 0.25, 0.5, 0.1764], ["Si", 0.5, 0.25, 0.1764], ["Si", 0.75, 0.0, 0.1764], ["Si", 0.5, 0.75, 0.1764], ["Si", 0.75, 0.5, 0.1764], ["Si", 0.125, 0.125, 0.1323], ["Si", 0.375, 0.375, 0.1323], ["Si", 0.125, 0.625, 0.1323], ["Si", 0.375, 0.875, 0.1323], ["Si", 0.625, 0.125, 0.1323], ["Si", 0.875, 0.375, 0.1323], ["Si", 0.625, 0.625, 0.1323], ["Si", 0.875, 0.875, 0.1323], ["Si", 0.9922, 0.0057, 0.0867], ["Si", 0.2463, 0.2547, 0.0871], ["Si", 0.9962, 0.5026, 0.0873], ["Si", 0.2501, 0.7515, 0.0876], ["Si", 0.4951, 0.0053, 0.089], ["Si", 0.7446, 0.2586, 0.0877], ["Si", 0.4894, 0.5074, 0.0879], ["Si", 0.7485, 0.7537, 0.0871], ["Si", 0.1224, 0.3812, 0.042], ["Si", 0.3677, 0.1266, 0.0437], ["Si", 0.1229, 0.879, 0.0455], ["Si", 0.3733, 0.6312, 0.0391], ["Si", 0.6137, 0.3858, 0.0452], ["Si", 0.8647, 0.135, 0.0418], ["Si", 0.6269, 0.889, 0.0452], ["Si", 0.871, 0.6275, 0.0425], ["Si", 0.0061, 0.2444, 0.9988], ["Si", 0.2526, 0.9908, 0.9985], ["Si", 0.0205, 0.736, 0.0024], ["Si", 0.2219, 0.5257, 0.9962], ["Si", 0.512, 0.2355, 0.0027], ["Si", 0.7206, 0.0323, 0.9959], ["Si", 0.4774, 0.7965, 0.0026], ["Si", 0.7297, 0.5155, 0.9987], ["O", 0.0057, 0.0489, 0.906], ["O", 0.8898, 0.8395, 0.8792], ["Al", 0.5314, 0.351, 0.5914], ["O", 0.9936, 0.2613, 0.7607], ["Al", 0.5915, 0.9056, 0.7696], ["O", 0.1056, 0.9462, 0.7208], ["O", 0.0235, 0.885, 0.5536], ["Si", 0.2629, 0.4875, 0.5935], ["O", 0.6201, 0.1069, 0.5647], ["O", 0.775, 0.6968, 0.741], ["O", 0.9983, 0.742, 0.8092], ["O", 0.8292, 0.6174, 0.5698], ["Al", 0.3417, 0.9776, 0.6016], ["O", 0.2412, 0.6941, 0.6843], ["O", 0.3963, 0.0125, 0.7149], ["O", 0.4848, 0.6494, 0.8179], ["O", 0.709, 0.6811, 0.6566], ["O", 0.682, 0.351, 0.5632], ["Al", 0.8392, 0.0001, 0.6052], ["O", 0.4929, 0.5969, 0.9113], ["Al", 0.762, 0.0151, 0.7055], ["O", 0.7907, 0.856, 0.5881], ["O", 0.0624, 0.2623, 0.6252], ["O", 0.107, 0.4252, 0.8133], ["O", 0.6136, 0.1344, 0.9837], ["O", 0.474, 0.9737, 0.6366], ["Al", 0.3435, 0.2367, 0.6397], ["Al", 0.6977, 0.1462, 0.8648], ["O", 0.833, 0.216, 0.6049], ["Si", 0.2498, 0.4725, 0.8112], ["O", 0.0262, 0.9875, 0.7962], ["Si", 0.9898, 0.0119, 0.5304], ["O", 0.7453, 0.2961, 0.746], ["O", 0.7242, 0.0447, 0.6483], ["O", 0.7604, 0.7677, 0.504], ["O", 0.6413, 0.8752, 0.707], ["O", 0.6394, 0.4998, 0.847], ["Al", 0.1344, 0.1287, 0.9298], ["O", 0.1322, 0.4954, 0.6168], ["Si", 0.8357, 0.3436, 0.9286], ["Al", 0.9782, 0.05, 0.8484], ["O", 0.9964, 0.0085, 0.6293], ["O", 0.0901, 0.1101, 0.5474], ["O", 0.3787, 0.8856, 0.4557], ["Al", 0.5863, 0.0841, 0.6223], ["O", 0.0318, 0.1993, 0.8396], ["Al", 0.919, 0.9276, 0.9303], ["O", 0.6735, 0.0496, 0.7532], ["O", 0.5394, 0.7987, 0.9543], ["Al", 0.9876, 0.9625, 0.6841], ["O", 0.3026, 0.2439, 0.6929], ["O", 0.7518, 0.2172, 0.4936], ["O", 0.0208, 0.7162, 0.7335], ["Al", 0.3318, 0.9541, 0.7661], ["Al", 0.9935, 0.574, 0.5977], ["O", 0.2481, 0.8432, 0.6074], ["Si", 0.4581, 0.0021, 0.8548], ["O", 0.1257, 0.1265, 0.4453], ["O", 0.2413, 0.7075, 0.4867], ["O", 0.2551, 0.4696, 0.5394], ["Al", 0.3653, 0.7036, 0.7814], ["Al", 0.464, 0.5263, 0.8631], ["O", 0.264, 0.7269, 0.9281], ["O", 0.3947, 0.1324, 0.8572], ["O", 0.8107, 0.6065, 0.8199], ["Al", 0.5779, 0.6587, 0.6237], ["O", 0.0549, 0.5208, 0.4817], ["O", 0.2291, 0.994, 0.9432], ["O", 0.3832, 0.8932, 0.8746], ["O", 0.6772, 0.8272, 0.8091], ["O", 0.1226, 0.8648, 0.869], ["O", 0.4351, 0.3023, 0.9657], ["Al", 0.3359, 0.3413, 0.9248], ["O", 0.5089, 0.2247, 0.63], ["Si", 0.5967, 0.6859, 0.9279], ["Si", 0.7494, 0.7625, 0.6965], ["O", 0.8543, 0.8698, 0.6862], ["Si", 0.7476, 0.7463, 0.5569], ["Al", 0.0988, 0.7913, 0.5876], ["Al", 0.3627, 0.3708, 0.5096], ["Al", 0.6489, 0.6698, 0.8294], ["Al", 0.0826, 0.8391, 0.7713], ["O", 0.6246, 0.6233, 0.4564], ["O", 0.3483, 0.6065, 0.6001], ["O", 0.1073, 0.6203, 0.9864], ["Al", 0.4431, 0.2709, 0.8368], ["O", 0.4696, 0.7476, 0.6546], ["O", 0.8929, 0.4441, 0.6111], ["O", 0.2802, 0.2774, 0.4779], ["O", 0.9648, 0.2892, 0.9484], ["O", 0.5193, 0.0795, 0.4831], ["O", 0.466, 0.9759, 0.8006], ["O", 0.4557, 0.8093, 0.7458], ["Al", 0.7604, 0.2034, 0.5502], ["O", 0.8648, 0.3699, 0.8216], ["O", 0.2574, 0.1083, 0.6191], ["O", 0.3464, 0.362, 0.8042], ["O", 0.2515, 0.4799, 0.9448], ["O", 0.5946, 0.4953, 0.6144], ["O", 0.8953, 0.3222, 0.6826], ["O", 0.022, 0.7107, 0.6339], ["Al", 0.7445, 0.4835, 0.5879], ["Al", 0.7323, 0.892, 0.8604], ["O", 0.6661, 0.7441, 0.8839], ["Al", 0.4799, 0.8809, 0.689], ["O", 0.0543, 0.6328, 0.8842], ["O", 0.2181, 0.247, 0.9104], ["O", 0.2864, 0.5399, 0.8583], ["Al", 0.3196, 0.7177, 0.6378], ["O", 0.7796, 0.9794, 0.9506], ["O", 0.2457, 0.8272, 0.7823], ["Si", 0.0045, 0.319, 0.8127], ["Si", 0.9238, 0.3055, 0.6321], ["O", 0.8568, 0.0597, 0.5505], ["O", 0.9675, 0.9838, 0.4801], ["O", 0.2689, 0.5777, 0.7749], ["O", 0.3656, 0.8907, 0.9973], ["Al", 0.9044, 0.6366, 0.7699], ["O", 0.3972, 0.0239, 0.5526], ["O", 0.4607, 0.4707, 0.4852], ["O", 0.9157, 0.4865, 0.7456], ["O", 0.8125, 0.0407, 0.8466], ["O", 0.6037, 0.0061, 0.8714], ["O", 0.8449, 0.4634, 0.8961], ["O", 0.0881, 0.652, 0.558], ["O", 0.4428, 0.3711, 0.8813], ["O", 0.7574, 0.2422, 0.9031], ["O", 0.3526, 0.3729, 0.6081], ["O", 0.4577, 0.2667, 0.5417], ["O", 0.9139, 0.0779, 0.7151], ["Si", 0.8789, 0.3478, 0.7337], ["Al", 0.2524, 0.867, 0.9054], ["O", 0.7744, 0.3939, 0.9724], ["O", 0.6078, 0.2267, 0.8246], ["O", 0.2437, 0.1066, 0.7624], ["Al", 0.0889, 0.6815, 0.6855], ["Al", 0.1623, 0.5927, 0.5121], ["Si", 0.3565, 0.161, 0.7306], ["Al", 0.2019, 0.5999, 0.9057], ["Si", 0.0179, 0.7604, 0.8624], ["Al", 0.6319, 0.2048, 0.7681], ["O", 0.8826, 0.3773, 0.4528], ["O", 0.9826, 0.8148, 0.9605], ["O", 0.104, 0.136, 0.9861], ["O", 0.6865, 0.6157, 0.9621], ["Al", 0.0539, 0.0932, 0.7534], ["O", 0.6092, 0.7096, 0.571], ["Si", 0.494, 0.1174, 0.5327], ["Al", 0.1003, 0.1236, 0.6032], ["Si", 0.7896, 0.4774, 0.8476], ["O", 0.4783, 0.2151, 0.7517]]}, "structure_after_r2scan": {"lattice_angstrom": [[10.88, 0.0, 0.0], [0.0, 10.88, 0.0], [0.0, 0.0, 30.838]], "sites_fractional": [["Si", 0.026, 0.0215, 0.4322], ["Si", 0.2291, 0.2248, 0.4327], ["Si", 0.986, 0.4733, 0.4383], ["Si", 0.2847, 0.7718, 0.4424], ["Si", 0.4757, 0.9885, 0.4398], ["Si", 0.7823, 0.2656, 0.4449], ["Si", 0.5256, 0.5201, 0.4417], ["Si", 0.7318, 0.7259, 0.4522], ["Si", 0.1259, 0.375, 0.3931], ["Si", 0.376, 0.1217, 0.3924], ["Si", 0.1331, 0.867, 0.3973], ["Si", 0.3847, 0.628, 0.3977], ["Si", 0.631, 0.3703, 0.4013], ["Si", 0.8749, 0.1277, 0.3953], ["Si", 0.6319, 0.8757, 0.4045], ["Si", 0.8748, 0.6277, 0.4023], ["Si", 0.9995, 0.2503, 0.3506], ["Si", 0.2486, 0.9958, 0.351], ["Si", 0.9989, 0.7478, 0.3545], ["Si", 0.2545, 0.5047, 0.353], ["Si", 0.5047, 0.2531, 0.3534], ["Si", 0.7483, 0.9981, 0.3544], ["Si", 0.5075, 0.7552, 0.3541], ["Si", 0.7507, 0.5008, 0.3551], ["Si", 0.125, 0.125, 0.3087], ["Si", 0.375, 0.375, 0.3087], ["Si", 0.125, 0.625, 0.3087], ["Si", 0.375, 0.875, 0.3087], ["Si", 0.625, 0.125, 0.3087], ["Si", 0.875, 0.375, 0.3087], ["Si", 0.625, 0.625, 0.3087], ["Si", 0.875, 0.875, 0.3087], ["Si", 0.0, 0.0, 0.2646], ["Si", 0.25, 0.25, 0.2646], ["Si", 0.0, 0.5, 0.2646], ["Si", 0.25, 0.75, 0.2646], ["Si", 0.5, 0.0, 0.2646], ["Si", 0.75, 0.25, 0.2646], ["Si", 0.5, 0.5, 0.2646], ["Si", 0.75, 0.75, 0.2646], ["Si", 0.125, 0.375, 0.2205], ["Si", 0.375, 0.125, 0.2205], ["Si", 0.125, 0.875, 0.2205], ["Si", 0.375, 0.625, 0.2205], ["Si", 0.625, 0.375, 0.2205], ["Si", 0.875, 0.125, 0.2205], ["Si", 0.625, 0.875, 0.2205], ["Si", 0.875, 0.625, 0.2205], ["Si", 0.0, 0.25, 0.1764], ["Si", 0.25, 0.0, 0.1764], ["Si", 0.0, 0.75, 0.1764], ["Si", 0.25, 0.5, 0.1764], ["Si", 0.5, 0.25, 0.1764], ["Si", 0.75, 0.0, 0.1764], ["Si", 0.5, 0.75, 0.1764], ["Si", 0.75, 0.5, 0.1764], ["Si", 0.125, 0.125, 0.1323], ["Si", 0.375, 0.375, 0.1323], ["Si", 0.125, 0.625, 0.1323], ["Si", 0.375, 0.875, 0.1323], ["Si", 0.625, 0.125, 0.1323], ["Si", 0.875, 0.375, 0.1323], ["Si", 0.625, 0.625, 0.1323], ["Si", 0.875, 0.875, 0.1323], ["Si", 0.9954, 0.0023, 0.0868], ["Si", 0.2487, 0.2507, 0.0874], ["Si", 0.9983, 0.4999, 0.0874], ["Si", 0.2525, 0.7484, 0.0876], ["Si", 0.4973, 0.0017, 0.0892], ["Si", 0.7469, 0.2555, 0.088], ["Si", 0.4924, 0.504, 0.088], ["Si", 0.7507, 0.7499, 0.0874], ["Si", 0.1233, 0.3748, 0.0423], ["Si", 0.3677, 0.1197, 0.044], ["Si", 0.1241, 0.8733, 0.0453], ["Si", 0.3753, 0.6255, 0.0389], ["Si", 0.6134, 0.3783, 0.0455], ["Si", 0.8657, 0.1289, 0.0422], ["Si", 0.6282, 0.8828, 0.0455], ["Si", 0.8709, 0.6213, 0.0423], ["Si", 0.0097, 0.2347, 1.0], ["Si", 0.2568, 0.9807, 0.9987], ["Si", 0.0221, 0.7277, 0.0031], ["Si", 0.2234, 0.5181, 0.9972], ["Si", 0.5128, 0.2267, 0.0038], ["Si", 0.7217, 0.0253, 0.997], ["Si", 0.481, 0.7884, 0.0029], ["Si", 0.7337, 0.502, 0.9994], ["O", 0.0064, 0.036, 0.9064], ["O", 0.8923, 0.8248, 0.8791], ["Al", 0.5354, 0.338, 0.5903], ["O", 0.9952, 0.2435, 0.7598], ["Al", 0.595, 0.886, 0.7689], ["O", 0.1066, 0.9257, 0.7202], ["O", 0.0461, 0.8885, 0.5528], ["Si", 0.2644, 0.4752, 0.5918], ["O", 0.6227, 0.0949, 0.5641], ["O", 0.7805, 0.6814, 0.7408], ["O", 0.0002, 0.7252, 0.8091], ["O", 0.8333, 0.6042, 0.5696], ["Al", 0.3439, 0.965, 0.6007], ["O", 0.247, 0.6815, 0.6842], ["O", 0.4008, 0.9925, 0.7149], ["O", 0.4891, 0.6295, 0.8173], ["O", 0.713, 0.663, 0.6567], ["O", 0.6893, 0.3331, 0.565], ["Al", 0.844, 0.9925, 0.604], ["O", 0.4947, 0.5836, 0.9105], ["Al", 0.7648, 0.9991, 0.7045], ["O", 0.8095, 0.8417, 0.5884], ["O", 0.0669, 0.2487, 0.6297], ["O", 0.1127, 0.4041, 0.8127], ["O", 0.615, 0.127, 0.9842], ["O", 0.4755, 0.9605, 0.6364], ["Al", 0.3444, 0.2235, 0.6382], ["Al", 0.7024, 0.1285, 0.8655], ["O", 0.8441, 0.1952, 0.604], ["Si", 0.2546, 0.4538, 0.8111], ["O", 0.0279, 0.9672, 0.7952], ["Si", 0.9936, 0.0083, 0.5288], ["O", 0.7471, 0.2773, 0.7471], ["O", 0.7255, 0.0304, 0.6476], ["O", 0.7704, 0.7607, 0.5038], ["O", 0.6442, 0.8571, 0.7064], ["O", 0.6436, 0.4805, 0.847], ["Al", 0.133, 0.119, 0.9305], ["O", 0.1336, 0.4828, 0.6152], ["Si", 0.8394, 0.3279, 0.9292], ["Al", 0.9842, 0.0281, 0.8484], ["O", 0.9999, 0.9969, 0.6291], ["O", 0.0794, 0.1181, 0.5474], ["O", 0.3782, 0.8842, 0.4574], ["Al", 0.5875, 0.0708, 0.6211], ["O", 0.0392, 0.1767, 0.8374], ["Al", 0.9187, 0.9162, 0.931], ["O", 0.6764, 0.0308, 0.7527], ["O", 0.5461, 0.7832, 0.9548], ["Al", 0.9905, 0.9458, 0.6829], ["O", 0.3071, 0.2244, 0.6918], ["O", 0.7539, 0.2098, 0.4926], ["O", 0.0261, 0.695, 0.7336], ["Al", 0.3363, 0.934, 0.766], ["Al", 0.9961, 0.5628, 0.5963], ["O", 0.2529, 0.8298, 0.6076], ["Si", 0.4612, 0.9845, 0.8544], ["O", 0.1262, 0.1241, 0.4469], ["O", 0.2421, 0.7052, 0.487], ["O", 0.2576, 0.462, 0.5381], ["Al", 0.3696, 0.6841, 0.7805], ["Al", 0.468, 0.5089, 0.8631], ["O", 0.2638, 0.7153, 0.9272], ["O", 0.3971, 0.1146, 0.8569], ["O", 0.8145, 0.5867, 0.8195], ["Al", 0.5841, 0.6472, 0.6222], ["O", 0.0551, 0.5151, 0.482], ["O", 0.2288, 0.9837, 0.9432], ["O", 0.3833, 0.8775, 0.8742], ["O", 0.681, 0.8088, 0.8088], ["O", 0.1225, 0.8546, 0.8682], ["O", 0.4367, 0.2929, 0.9662], ["Al", 0.3365, 0.3295, 0.9258], ["O", 0.5104, 0.2119, 0.6291], ["Si", 0.6001, 0.67, 0.928], ["Si", 0.7532, 0.746, 0.6962], ["O", 0.8566, 0.8546, 0.6864], ["Si", 0.7566, 0.7379, 0.5562], ["Al", 0.1027, 0.7827, 0.5866], ["Al", 0.3676, 0.3643, 0.5082], ["Al", 0.653, 0.6512, 0.8294], ["Al", 0.0856, 0.82, 0.7707], ["O", 0.6274, 0.62, 0.4593], ["O", 0.3511, 0.5923, 0.5999], ["O", 0.1096, 0.6125, 0.9869], ["Al", 0.4466, 0.2536, 0.838], ["O", 0.4744, 0.7318, 0.6538], ["O", 0.8971, 0.4293, 0.6106], ["O", 0.2854, 0.2682, 0.4782], ["O", 0.9696, 0.2735, 0.9482], ["O", 0.5213, 0.0736, 0.4823], ["O", 0.4702, 0.957, 0.8004], ["O", 0.4596, 0.7906, 0.7456], ["Al", 0.7643, 0.1882, 0.5481], ["O", 0.8708, 0.3497, 0.8221], ["O", 0.2579, 0.0949, 0.6179], ["O", 0.353, 0.3446, 0.8044], ["O", 0.2531, 0.4692, 0.9455], ["O", 0.5973, 0.4849, 0.6116], ["O", 0.888, 0.3076, 0.682], ["O", 0.0279, 0.6997, 0.6337], ["Al", 0.7494, 0.4694, 0.5866], ["Al", 0.7352, 0.8742, 0.8599], ["O", 0.6701, 0.7267, 0.8835], ["Al", 0.4838, 0.8639, 0.688], ["O", 0.0585, 0.6189, 0.8837], ["O", 0.2195, 0.2351, 0.9104], ["O", 0.2893, 0.5224, 0.8581], ["Al", 0.3239, 0.7035, 0.6372], ["O", 0.7811, 0.9703, 0.9517], ["O", 0.249, 0.8076, 0.7819], ["Si", 0.0094, 0.2984, 0.8119], ["Si", 0.9266, 0.2909, 0.6323], ["O", 0.8557, 0.0429, 0.5484], ["O", 0.9714, 0.9771, 0.4791], ["O", 0.2737, 0.558, 0.7744], ["O", 0.3718, 0.8841, 0.9941], ["Al", 0.9079, 0.6182, 0.7695], ["O", 0.401, 0.0171, 0.5528], ["O", 0.4648, 0.4674, 0.486], ["O", 0.9176, 0.4677, 0.7459], ["O", 0.8165, 0.0235, 0.8467], ["O", 0.6066, 0.9882, 0.8713], ["O", 0.8496, 0.4462, 0.896], ["O", 0.0891, 0.6446, 0.5574], ["O", 0.4453, 0.3551, 0.8819], ["O", 0.7594, 0.2269, 0.9036], ["O", 0.3523, 0.3599, 0.6073], ["O", 0.4633, 0.2593, 0.5411], ["O", 0.9175, 0.0608, 0.7145], ["Si", 0.8793, 0.3299, 0.7336], ["Al", 0.2526, 0.8567, 0.9058], ["O", 0.7818, 0.3802, 0.9732], ["O", 0.6101, 0.2075, 0.8251], ["O", 0.2468, 0.086, 0.7613], ["Al", 0.0945, 0.669, 0.6849], ["Al", 0.1645, 0.5875, 0.5108], ["Si", 0.3596, 0.1409, 0.7295], ["Al", 0.2057, 0.5859, 0.9055], ["Si", 0.0201, 0.7465, 0.8623], ["Al", 0.6335, 0.1849, 0.7684], ["O", 0.8826, 0.3745, 0.4547], ["O", 0.9845, 0.8031, 0.9602], ["O", 0.1079, 0.1262, 0.9871], ["O", 0.6905, 0.5972, 0.961], ["Al", 0.0551, 0.0734, 0.7528], ["O", 0.6177, 0.7073, 0.5715], ["Si", 0.4969, 0.1094, 0.5316], ["Al", 0.1006, 0.1148, 0.6027], ["Si", 0.7941, 0.4581, 0.8476], ["O", 0.4816, 0.1947, 0.7507]]}, "definitions": "The barrier for holes is the channel's valence edge less the insulator's, and that for electrons is the insulator's conduction edge less the channel's. By our own rule, the glass's valence edge passes over one filled level for every 20 anions, which in oxides usually puts it 0.2 to 0.7 eV under the highest, and with nitrogen can put it further. Its conduction edge passes over up to as many empty levels that are spread over fewer than ten atoms.", "run_times": ["r²SCAN and HSE06 on the channel's crystal in our DFT code (8 atoms): 26 s on 16 vCPUs (Intel Xeon).", "melt, quench and vibrations of the glass with PET-MAD, 6 runs (122 atoms): 1,939 to 2,261 s each on 4 vCPUs (AMD EPYC, Intel Xeon).", "r²SCAN relaxation of the glass in our DFT code, 6 runs (122 atoms): 97 to 336 s each on 16 vCPUs (AMD EPYC, Intel Xeon).", "levels of the glass in our DFT code, once with HSE06 and twice with dielectric-dependent PBE0, 6 runs (122 atoms): 254 to 381 s each on 16 vCPUs (Intel Xeon).", "melt and quench of the insulator on the channel with PET-MAD, 10 runs (239 atoms): 559 to 1,452 s each on 16 vCPUs (AMD EPYC, Intel Xeon).", "r²SCAN relaxation of the stack in our DFT code, 10 runs (239 atoms): 75 to 259 s each on 16 vCPUs (AMD EPYC, Intel Xeon)."]}